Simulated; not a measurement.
{"formula": "BaEu2F8", "space_group": "C2/m", "property": "magnetic ground state among collinear orders", "method": {"name": "r²SCAN", "program": "dft", "known_error": "On compounds whose moments are Eu's in our tests, it told rightly whether a magnet has a net moment or is an antiferromagnet in 40 of 65, gave a net moment to 25 of the 51 antiferromagnets, and gave moments to all 6 that have no magnetic order. Its competing phases and elements may have used any of our builds. Put on one zero, their energies agreed within 0.13 meV per atom in nine of ten, but about one magnetic run in fifty ended in another state."}, "notes": ["The moments are spins alone, and a site's is that within a sphere whose radius is about 0.4 of its atom's shortest bond.", "r²SCAN puts Eu's filled 4f levels too high, which narrows the gap of a compound of divalent Eu or closes it, and its volume can be 5% too small. It also binds trivalent Eu too weakly, by about 0.6 eV for each Eu atom beyond its usual error, in our test against measurement.", "Beside the open 4f shell of trivalent Ce, Eu or Yb, the gap in r²SCAN usually opens at the 4f levels, and was 4 to 8 times too narrow in our tests on five oxides."], "caution": "Some of these results are doubtful; see the notes after them.", "values": {"magnetic_order": "antiferromagnetic", "kind_of_order_is_decided_in_this_method": false, "net_moment_μB_per_formula_unit": 0.0, "site_moments_μB": {"Eu": [5.9, -5.9]}, "list_of_orders": [{"order": "the ground state's order (spins opposed in all of the Eu–Eu pairs at 3.76 Å, all at 3.88 Å and none at 4.34 Å)", "energy_meV_per_magnetic_atom": -0.4}, {"order": "spins opposed in all of the Eu–Eu pairs at 3.76 Å, half at 3.88 Å and none at 4.34 Å", "energy_meV_per_magnetic_atom": -0.3}, {"order": "spins opposed in none of the Eu–Eu pairs at 3.76 Å, all at 3.88 Å and none at 4.34 Å", "energy_meV_per_magnetic_atom": -0.2}, {"order": "spins opposed in all of the Eu–Eu pairs at 3.76 Å, none at 3.88 Å and none at 4.34 Å", "energy_meV_per_magnetic_atom": -0.2}, {"order": "parallel spins", "energy_meV_per_magnetic_atom": 0}, {"order": "spins opposed in all of the Eu–Eu pairs at 3.76 Å, all at 3.88 Å and all at 4.34 Å", "energy_meV_per_magnetic_atom": 0.1}]}, "structure": {"cell": {"a": 7.095, "b": 10.665, "c": 4.341, "beta": 100.24}, "sites": [["Ba", "2a", 0, 0, 0], ["Eu", "4h", 0, 0.3238, 0.5], ["F", "4g", 0, 0.2554, 0], ["F", "4i", 0.3844, 0, 0.2185], ["F", "8j", 0.1869, 0.1386, 0.5683]], "relaxed_in": "r²SCAN", "starting_structure": "a calculated one, made by putting other elements into a structure from the Materials Project or the Crystallography Open Database and relaxing it with the learned potential PET-OMat"}, "ground_state": {"method": "r²SCAN", "program": "dft", "energy_above_hull_meV_per_atom": 0}, "notes_on_the_results": {"notes": ["By their coarse meshes of k-points, the list's energies can be several meV off.", "The lowest orders that were compared lie within 1 meV per magnetic atom of each other, so in this method the crystal would order only below about 10 K, if at all, unless other pairs of spins couple more strongly.", "Its Eu has a moment of about 6 μB, which marks it as trivalent, or nearly so. The real trivalent ion has no moment in its ground state, since its orbital moment, which is left out here, cancels its spin. r²SCAN also puts its one empty majority-spin 4f level at or just above the Fermi level, which closes any real gap or makes it far too narrow.", "The magnetic order is undecided, since the lowest states are too close to rank with confidence. One of them has a net moment of 12.0 μB per formula unit, and the values are for another. Spins are opposed in all of the Eu–Eu pairs at 3.76 Å and in all at 3.88 Å. The spins form alternating (110) layers, 2.1 to 3.8 Å apart. The pairs that F bridges at over 140° are Eu–F–Eu at 4.34 Å (143°), all parallel.", "This is the lowest state found from 12 collinear starts. The list's distances and energies, per Eu, are from rougher runs with fewer k-points, on the structure relaxed from parallel spins. With the full k-points, and relaxed only where that promised a gain, this state lies 0.5 meV per Eu below parallel spins. Relaxing this order promised next to no gain, so its structure is the one to which the parallel start relaxed. The gap depends on the order: in r²SCAN and on the same k-points, another state, with a net moment of 12.0 μB per formula unit, has a gap that is 0.07 eV narrower. The list leaves out further states, from −0.1 up."]}}